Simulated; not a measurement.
{"formula": "Na3PaO4", "space_group": "Fmmm", "property": "band gap", "method": {"name": "HSE06, without phonons or spin–orbit coupling, but for the values that name the coupling", "program": "dft", "known_error": "In our three tests on gaps that end in an empty f level, HSE06 without spin–orbit coupling lay 0 to 1.1 eV above the measured optical gap."}, "notes": ["The change that spin–orbit coupling makes to the gap is from HSE06 made self-consistent with it.", "Coordinates of k are in the reciprocal axes of the conventional cell.", "The remaining notes are on the crystal's structure and ground state.", "Few compounds of Pa have been made, so a missing competing phase is likelier than usual."], "structure": {"cell": {"a": 6.709, "b": 9.566, "c": 13.48}, "sites": [["Na", "8e", 0.25, 0.25, 0], ["Na", "8f", 0.25, 0.25, 0.25], ["Na", "8i", 0, 0, 0.1151], ["Pa", "8i", 0, 0, 0.3674], ["O", "8d", 0.25, 0, 0.25], ["O", "8g", 0.2831, 0, 0], ["O", "16m", 0, 0.2128, 0.3726]], "relaxed_in": "r²SCAN", "starting_structure": "a guess, made by putting other elements into another crystal's structure, and relaxing or resizing it with learned potentials"}, "values": {"band_gap_eV": 5.03, "gap_type": "indirect", "valence_top_at": "zone-boundary point k = (0, 1, 0)", "conduction_bottom_at": "zone-boundary point k = (0, 1, 1)", "least_direct_gap_eV": 5.12, "least_direct_gap_at": "zone-boundary point k = (0, 1, 0)", "band_gap_with_spin_orbit_eV": 4.81, "gap_type_with_spin_orbit": "direct, or nearly so", "least_direct_gap_with_spin_orbit_eV": 4.81}, "ground_state": {"method": "r²SCAN", "program": "dft", "energy_above_hull_meV_per_atom": 0, "band_gap_eV": 3.38, "band_gap_with_spin_orbit_eV": 3.18, "magnetic_order": "none"}, "run_times": {"this_property": ["HSE06 single point with band energies, 2 runs (16 atoms): 39 s (3×3×3 k-mesh, bands at 2 k-points) and 41 s (32 k-points, bands at 1 k-point) on 16 vCPUs (Intel Xeon).", "HSE06+SOC single point with band energies (16 atoms, 3×3×3 k-mesh, bands at 2 k-points): 3.1 min on 16 vCPUs (Intel Xeon).", "Together these used 71 vCPU-minutes."]}}